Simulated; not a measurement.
{"formula": "GeVF4", "space_group": "Pmn2_1", "property": "lattice thermal conductivity", "of": {"temperature_K": 300}, "method": {"name": "harmonic phonons by finite displacements in r²SCAN+U", "program": "Our DFT code for the forces and phonopy 4.13 for the interpolation, with our own scripts for the force constants and sums", "known_error": "In our tests of r²SCAN, 11 of 136 crystals with a measured structure had an imaginary mode, and in 7 crystals whose lowest mode was at 20i to 73i cm⁻¹, VASP's lay within 9 cm⁻¹ of it."}, "notes": ["The remaining notes are on the crystal's structure and ground state.", "In our tests on five chlorides and bromides, the gap in r²SCAN with a U was up to 1.5 eV too narrow. We have tested no fluoride, whose gap may be several eV too narrow.", "r²SCAN+U can choose the wrong magnetic order, or give one to a crystal that really has none."], "caution": "The crystal's structure or ground state is in some doubt; see the notes after the results.", "structure": {"cell": {"a": 5.488, "b": 5.584, "c": 5.404}, "sites": [["Ge", "2a", 0, 0.0767, 0], ["V", "2a", 0, 0.5339, 0.429], ["F", "2a", 0, 0.2733, 0.6849], ["F", "2a", 0, 0.8921, 0.3324], ["F", "4b", 0.222, 0.3295, 0.1632]], "relaxed_in": "r²SCAN+U (U = 1 eV on V)", "starting_structure": "a calculated one from the Alexandria database"}, "values": {"conductivity_W_per_m_K": null}, "ground_state": {"method": "r²SCAN+U", "program": "our DFT code", "energy_above_hull_meV_per_atom": 236, "magnetic_order": "ferromagnetic", "kind_of_order_is_decided_in_this_method": false}, "notes_on_the_results": {"notes": ["No conductivity was calculated, since the Boltzmann equation needs every phonon to be real.", "There are imaginary modes at 3 of the 8 wavevectors that were calculated. The lowest calculated mode is 54i cm⁻¹ at Γ. It has 94% of its kinetic energy on F, and moves the atoms mostly along a. F moves furthest. So the crystal would distort at 0 K, unless zero-point motion prevents it. Heat can make such a structure stable, which harmonic phonons can't show.", "The remaining notes are on the crystal's structure and ground state.", "The magnetic order is undecided, since the lowest states are too close to rank with confidence.", "The gap depends on the order: in r²SCAN+U and on the same k-points, another state, with opposed spins and no net moment, has a gap that is 0.13 eV wider."]}, "run_times": {"this_property": ["Our DFT code, r²SCAN+U single point (12 atoms, 128 k-points, spin-polarised): 28 s on 4 vCPUs (AMD EPYC).", "Our DFT code, r²SCAN+U single point, 91 runs (spin-polarised): from 14 s (12 atoms, 128 k-points) to 72 s (24 atoms, 64 k-points) on 16 vCPUs, summing to 47 min.", "Our DFT code, PBEsol+U single point, 2 runs (12 atoms, spin-polarised): 10 s (54 k-points) and 21 s (250 k-points) on 4 vCPUs (AMD EPYC).", "Our DFT code, PBEsol+U relaxation (12 atoms, 54 k-points, spin-polarised, 8 steps): 22 s on 4 vCPUs (AMD EPYC).", "Our DFT code, PBEsol+U single point with band energies (12 atoms, 250 k-points, bands at 95 k-points, spin-polarised): 17 s on 16 vCPUs (AMD EPYC).", "Our DFT code, PBEsol+U single point with band energies (12 atoms, 250 k-points, bands at 22 k-points, spin-polarised): 33 s on 4 vCPUs (AMD EPYC).", "Our DFT code, PBEsol+U DFPT permittivity and Born charges with their ground state (12 atoms, 96 k-points, further k-points of its own for the field's response, spin-polarised): 25 s on 16 vCPUs (AMD EPYC).", "phonopy, phonon spectrum and thermal properties from given force constants (12 atoms): 3 s on 4 vCPUs (AMD EPYC).", "phonopy, phonon density of states from given force constants (12 atoms): 2 s on 4 vCPUs (AMD EPYC).", "Together these used 13 vCPU-hours."]}}